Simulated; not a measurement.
{"formula": "Cs2PdI6", "space_group": "Fm-3m", "property": "Bader charges", "method": {"name": "r²SCAN+rVV10, with Bader's analysis of the density", "program": "our DFT code", "known_error": "In our tests on over 100 crystals, our DFT code's and VASP's mean charges of an element differed by 0.01 e in the median, and by about 0.3 e at most, in perchlorates, where our DFT code's match a calculation with all the electrons."}, "notes": ["A Bader charge is not an oxidation state: in a salt it's usually smaller, and in an alloy it also counts how the atoms share the space.", "Our own script averages the atoms' charges, and gives any maximum of the density on a bond between two like atoms of a non-metal or metalloid to those atoms.", "Electrons between the atoms, as in an electride, count as an atom's unless the density has a maximum there.", "The values leave out spin–orbit coupling."], "caution": "The crystal's structure or ground state is in some doubt; see the notes after the results.", "structure": {"cell": {"a": 11.288}, "sites": [["Cs", "8c", 0.25, 0.25, 0.25], ["Pd", "4a", 0, 0, 0], ["I", "24e", 0.2398, 0, 0]], "relaxed_in": "r²SCAN+rVV10", "starting_structure": "a measured one from the Crystallography Open Database"}, "values": {"mean_charges_e": {"Cs": 0.82, "Pd": 0.31, "I": -0.33}, "mean_basin_volumes_Å3": {"Cs": 37.5, "Pd": 16.4, "I": 44.7}}, "ground_state": {"method": "r²SCAN+rVV10", "program": "our DFT code", "energy_above_hull_meV_per_atom": 0, "magnetic_order": "none"}, "notes_on_the_results": {"notes": ["The remaining notes are on the crystal's structure and ground state.", "Learned potentials relaxed some other structures of this formula and put them higher, and DFT didn't calculate them, so one may still be lower.", "The ground state's bands, in r²SCAN+rVV10, touch or overlap only slightly, and that functional can close a real gap.", "Spin–orbit coupling takes the ground state's density of states at the Fermi level from 0.10 to 0.07 per eV per atom."]}, "run_times": {"this_property": ["Our DFT code, r²SCAN+rVV10 single point with Bader charges (9 atoms, 7×7×7 k-mesh): 24 s on 4 vCPUs (AMD EPYC)."]}}